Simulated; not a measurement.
{"formula": "Cu4MgGa2Al2O4(AsO4)4", "space_group": "P1", "property": "band gap", "method": {"name": "HSE06, without phonons or spin–orbit coupling", "program": "dft", "known_error": "In our tests HSE06 and r²SCAN disagreed on which magnets are half-metals, as on Co₂MnSi and Co₂FeSi, and we have no test of one spin's gap against measurement."}, "notes": ["HSE06 exaggerates a metal's splitting of the spins, and can make a half-metal of one that really has no such gap, or no moments.", "The calculation keeps the crystal's symmetry, so it could miss a gap that needs orbitals or charges to order, or atoms to pair.", "The remaining notes are on the crystal's structure and ground state.", "r²SCAN binds monovalent Cu in oxides too weakly against divalent Cu and the metal, by about 0.1 eV for each Cu atom in our test against measurement. So it makes Cu₂O unstable against CuO and Cu, though the real one is stable.", "Without a U, r²SCAN can turn an insulating oxide or halide with moments into a metal.", "r²SCAN can give a metal moments that are too large, or that the real one lacks, and can choose the wrong order."], "caution": "The crystal's structure or ground state is in some doubt; see the notes after the results.", "values": {"band_gap_eV": 0.0, "gap_of_one_spin_eV": 2.71, "sizes_of_the_largest_moments_within_atomic_spheres_μB": {"Cu": 0.77}}, "structure": {"cell": {"a": 5.666, "b": 7.523, "c": 10.64, "alpha": 91.02, "beta": 88.79, "gamma": 79.83}, "sites": [["Cu", "1a", 0, 0, 0], ["Cu", "1a", 0.2863, -0.0751, 0.5091], ["Cu", "1a", 0.4795, -0.096, 0.7792], ["Cu", "1a", 0.8128, -0.0787, 0.3085], ["Mg", "1a", 0.8138, 0.7002, 0.0652], ["Ga", "1a", 0.4118, 0.533, 0.9765], ["Ga", "1a", 0.8332, 0.2588, 0.4664], ["Al", "1a", 0.3445, 0.2388, 0.3298], ["Al", "1a", 0.9231, 0.5235, 0.8274], ["As", "1a", 0.3084, 0.6631, 0.2669], ["As", "1a", 0.4622, 0.1114, 0.047], ["As", "1a", 0.8109, 0.6728, 0.5516], ["As", "1a", 0.9239, 0.1181, 0.7393], ["O", "1a", 0.1443, 0.1597, 0.4309], ["O", "1a", 0.0985, 0.5941, 0.948], ["O", "1a", 0.1917, 0.0102, 0.6808], ["O", "1a", 0.2996, 0.4756, 0.3467], ["O", "1a", 0.2814, 0.1854, 0.1715], ["O", "1a", 0.3243, -0.0185, 0.9516], ["O", "1a", 0.419, 0.8233, 0.3448], ["O", "1a", 0.5009, 0.6132, 0.1371], ["O", "1a", 0.5341, 0.2882, 0.971], ["O", "1a", 0.5396, 0.7752, 0.6122], ["O", "1a", 0.6448, 0.1579, 0.3588], ["O", "1a", 0.649, 0.6273, 0.8995], ["O", "1a", 0.717, -0.0247, 0.0961], ["O", "1a", 0.7743, 0.5054, 0.4498], ["O", "1a", 0.7368, 0.2095, 0.6271], ["O", "1a", 0.795, -0.0261, 0.8254], ["O", "1a", 0.9472, 0.8211, 0.4749], ["O", "1a", 0.9774, 0.5853, 0.6736], ["O", "1a", 0.9825, 0.2871, 0.8346], ["O", "1a", 1.0295, 0.7319, 0.2099]], "relaxed_in": "r²SCAN", "starting_structure": "a calculated one from the Materials Project"}, "ground_state": {"method": "r²SCAN", "program": "dft", "energy_above_hull_meV_per_atom": 73, "band_gap_eV": 0.0, "magnetic_order": "ferromagnetic", "kind_of_order_is_decided_in_this_method": false}, "notes_on_the_results": {"notes": ["The bands touch, cross or nearly do, so any gap is under 0.05 eV.", "The band edges aren't followed once the gap has closed, so how far the bands overlap or have crossed is unknown.", "It is a half-metal in HSE06: the majority spin has a gap of 2.71 eV, with the Fermi level about 1.6 eV above the gap's lower edge.", "In r²SCAN it is a half-metal too.", "The remaining notes are on the crystal's structure and ground state.", "The crystal's relaxation moved far from the starting structure.", "The magnetic order is undecided, since the lowest states are too close to rank with confidence.", "The ground state's Fermi level lies less than 0.1 eV above a gap of about 0.4 eV, with 1 electron between them for every 33 atoms, and about 0.4 eV below a gap of about 0.5 eV, with 2 holes between them for every 33 atoms."]}, "run_times": {"this_property": ["HSE06 single point with band energies, 2 runs (33 atoms, 40 k-points, bands at 11 k-points, spin-polarised): 7.5 to 9.7 min each on 32 vCPUs (Intel Xeon).", "PBEsol+U single point, 2 runs (33 atoms, 8 k-points, spin-polarised): 39 to 48 s each on 4 vCPUs (Intel Xeon).", "PBEsol+U search for the lowest filling of the orbitals (33 atoms, 8 k-points, spin-polarised, light settings): 6.1 min on 4 vCPUs (Intel Xeon).", "Together these used 9.7 vCPU-hours."]}}